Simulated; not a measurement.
{"formula": "CdZnO2", "space_group": "R3m", "property": "spin–orbit splittings at the band edges", "method": {"name": "r²SCAN with spin–orbit coupling", "program": "dft", "known_error": "In our tests on 11 semiconductors with no atom heavier than tellurium, r²SCAN's split-off energies were typically 5% under the measured ones (in Carrier and Wei, arXiv:cond-mat/0403409), while its gaps are usually too narrow, and its spin splittings have had only one test against measurement (Sakano et al., arXiv:1205.3005)."}, "notes": ["The bands, and so the gap, were made self-consistent with spin–orbit coupling, with no atom moved.", "The remaining notes are on the crystal's structure and ground state.", "The gap of an oxide of Zn, Cd, In or tetravalent Sn in r²SCAN is often half the real one."], "caution": "Some of these results are doubtful; see the notes after them.", "values": {"r²SCAN_gap_without_the_coupling_eV": 0.37, "r²SCAN_gap_with_the_coupling_eV": 0.36, "valence_top_at": "Γ", "conduction_bottom_at": "Γ", "valence_spin_splitting_meV": 0, "valence_spin_splitting_coefficient_α_eV_Å": 0.25, "conduction_spin_splitting_meV": 0, "conduction_spin_splitting_coefficient_α_eV_Å": 0.13}, "structure": {"cell": {"a": 3.363, "c": 17.013}, "sites": [["Cd", "3a", 0, 0, 0], ["Zn", "3a", 0, 0, 0.4973], ["O", "3a", 0, 0, 0.1288], ["O", "3a", 0, 0, 0.611]], "relaxed_in": "r²SCAN", "starting_structure": "a calculated one from the Alexandria database"}, "ground_state": {"method": "r²SCAN", "program": "dft", "energy_above_hull_meV_per_atom": 100, "magnetic_order": "none"}, "notes_on_the_results": {"notes": ["r²SCAN's gap with the coupling, 0.36 eV, is well under HSE06's with spin–orbit coupling, 1.40, which can make the spin splittings many times too large.", "Without the coupling, the valence edge at Γ has three levels within 117 meV. With it, the second pair of levels there lies 19 meV lower than the first, and the third 132 meV lower. The closest fit to one threefold level has a split-off energy of 34 meV. That doesn't count as a value, since unrelated levels can fit so small an energy by chance.", "Without the coupling, the conduction edge isn't a threefold level that lies clear of the other bands, so it gets no split-off energy.", "Spins at the valence edge: the band's two branches lie within 1 meV of each other. Near Γ they part by 2αk, with a linear coefficient α of 0.25 eV Å across [0 0 1] and next to nothing along it. The two branches carry next to no spin.", "Spins at the conduction edge: the band's two branches lie within 1 meV of each other. Near Γ they part by 2αk, with a linear coefficient α of 0.13 eV Å across [0 0 1] and next to nothing along it. The spins circle round the point at right angles to k, in Rashba's pattern. Their component along any one axis makes up at most 50% of their squared length, with each direction of k weighted by its splitting squared. Rashba's pattern makes up 100% of the spins' squared length, with the same weights.", "The remaining notes are on the crystal's structure and ground state.", "Another structure of this formula, one from Alexandria in space group Pna2_1, lies 59 meV per atom below the crystal."]}, "run_times": {"this_property": ["r²SCAN+SOC single point with band energies (4 atoms, 256 k-points, with a search for the band edges over many further k-points): 16 s on 4 vCPUs (AMD EPYC)."]}}